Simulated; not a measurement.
{"formula": "Sr3Ti2O7", "space_group": "I4/mmm", "property": "point defect", "of": {"defect": "interstitial O"}, "method": {"name": "HSE06 supercell at one k-point, with the atoms relaxed from where r²SCAN left them after a search in PBEsol, and corrected for its size, with r²SCAN's changes of energy in a larger supercell of 240 atoms", "program": "VASP 6.6.1, with our DFT code for the band gap and the permittivities, and pydefect 0.10.1 for the correction", "known_error": "This sort of defect wasn't checked systematically, but donors' levels deeper than 0.1 eV were 0.3 eV from measured ones on average, and anion vacancies' 0.5 eV; those tests had no larger supercell and no relaxation in the hybrid."}, "notes": ["Charges from +2 to −2 were calculated, in a supercell of 108 atoms whose images lie 11.7 Å apart. There, at one mean-value k-point, away from Γ, VASP relaxed 32 defect structures with PBEsol, and then, with r²SCAN, the best at each charge that the defect held. A relaxation stops, often at its first step in the second functional, once it is predicted to gain under 4 meV more in the first or 8 meV in the second, and that gain is counted. One that runs out of steps may have up to 50 meV left. The size correction (after Kumagai and Oba) uses a static permittivity of 28 to 183 by axis.", "Each charge's spin was chosen at a k-point that splits degenerate levels, and in PBEsol unless another came close there, so a higher one may be the true one. Only its likeliest places were calculated, so a lower one may have been missed. Only the nearest neighbours are listed, so longer bonds may be left out.", "In such a compound of Ti, HSE06's gap may be too wide as well as too narrow, and the levels' depths err with it.", "The remaining notes are on the crystal's structure and ground state.", "The gap in r²SCAN is typically 20 to 30% too narrow, by our tests."], "structure": {"cell": {"a": 3.902, "c": 20.343}, "sites": [["Sr", "2a", 0, 0, 0], ["Sr", "4e", 0, 0, 0.1843], ["Ti", "4e", 0, 0, 0.4024], ["O", "2b", 0, 0, 0.5], ["O", "4e", 0, 0, 0.3064], ["O", "8g", 0, 0.5, 0.0961]], "relaxed_in": "r²SCAN", "starting_structure": "a measured one from the Crystallography Open Database"}, "values": {"host_band_gap_eV": 3.46, "stable_charges": [1, 0, -2], "transition_levels": [{"charges": "+1/0", "above_valence_band_eV": 0.76, "below_conduction_band_eV": 2.7}, {"charges": "0/-2", "above_valence_band_eV": 2.4, "below_conduction_band_eV": 1.06}]}, "ground_state": {"method": "r²SCAN", "program": "our DFT code", "energy_above_hull_meV_per_atom": 0, "magnetic_order": "none"}, "notes_on_the_results": {"notes": ["VASP then relaxed the perfect cell and five of the defect's structures in HSE06, on the same lattice. The perfect cell's atoms moved by up to 0.01 Å, which gained 0.03 eV, and the defect's structures were given the same moves beforehand. The valence-band top is the perfect cell's highest level, moved by r²SCAN's step from its k-point to the true top. The gap of 3.46 eV is HSE06's by our DFT code on r²SCAN's structure, plus the 0.02 eV by which relaxing widened it at the cell's k-point.", "With r²SCAN, VASP also relaxed the states that are stable or nearly so in a larger supercell, of 240 atoms whose images lie 15.3 Å apart, and corrected them likewise. That changed their energies by +0.02 eV at +2, 0.00 eV at +1, −0.02 eV at 0, −0.03 eV at −1 and −0.05 eV at −2. HSE06 wasn't run in that cell, and its energies at those charges are given the same changes.", "As the Fermi level rises through the gap, the defect's charge goes from +1 to 0, then −2. (+1/0) lies 0.76 eV above the valence-band top and 2.70 eV below the conduction-band bottom. (0/−2) lies 2.40 eV above the valence-band top and 1.06 eV below the conduction-band bottom. It takes more than one electron at once (negative U), and there the charge −1 lies 0.42 eV higher.", "Counting from the valence-band top, the study from r²SCAN's energies, in HSE06's gap of 3.44 eV on r²SCAN's structure, has (+1/0) at 0.83 eV; (0/−2) at 2.33 eV.", "At a charge of −2, it has 4 Sr at 2.28 Å and 4 O at 2.68 Å. At a charge of 0, it has 1 O at 1.43 Å, and one O atom has moved 0.7 Å away from it. At a charge of +1, with one unpaired electron and 80% of the atoms' spin on two O, it has 1 O at 1.33 Å.", "The defect's own relaxation in HSE06 gained 0.16 eV at +2, 0.21 eV at +1, 0.04 eV at 0, 0.01 eV at −1 and 0.03 eV at −2.", "The following capture's numbers are only for information, and aren't settled, since one of its two states isn't counted as stable. At a charge of −2 the defect can capture a hole from the valence-band top, which frees 1.97 eV. The atoms then move, by 3.0 amu^½ Å in mass-weighted distance, and give 1.29 eV to phonons, so the emission peaks at 0.68 eV. Of that relaxation, 0.37 eV is the correction for the cell's size, mostly for the ions' polarisation beyond it. The motion and its forces are only those within the cell. By the forces that set off that motion, the phonons' mean energy is 46 meV, and so the Huang–Rhys factor is 28. That makes the band 0.57 eV wide at half its height in the cold, and 0.68 eV at 300 K. The two states' parabolas cross 0.09 eV up, which is the classical barrier to capture without light. Any error in HSE06's gap passes into these energies. This capture is at the level (−1/−2), 1.97 eV above the valence-band top and 1.48 eV below the conduction-band bottom. That isn't among the levels above, since the state at a charge of −1 misses being stable by 0.42 eV where it comes nearest. In that state, with one unpaired electron and 69% of the atoms' spin on one O, it has 4 O at 2.25 to 2.73 Å and 4 Sr at 2.33 to 2.55 Å."]}, "run_times": {"this_property": ["Our DFT code, r²SCAN single point (12 atoms, 64 k-points): 7 s on 4 vCPUs (AMD EPYC).", "Our DFT code, HSE06 single point with band energies (12 atoms, 64 k-points, bands at 4 k-points): 12 min on 16 vCPUs (AMD EPYC).", "Our DFT code, r²SCAN single point with band energies (12 atoms, 144 k-points, bands at 4 k-points): 9 s on 4 vCPUs (AMD EPYC).", "Our DFT code, r²SCAN DFPT Γ-point phonons, permittivity and Born charges with their ground state (12 atoms, 100 k-points, further k-points of its own for the field's response): 16 s on 16 vCPUs (AMD EPYC).", "pydefect, finite-size charge corrections, 37 runs: 2 to 6 s each on 4 vCPUs, summing to 1.9 min.", "Its runs, timed or not, include those on the perfect crystal, and the semilocal search for the defect's structures."]}}